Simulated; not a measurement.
{"formula": "AgRhSnS4", "space_group": "Imma", "property": "spin–orbit splittings at the band edges", "method": {"name": "r²SCAN with spin–orbit coupling", "program": "dft", "known_error": "In our tests on 11 semiconductors with no atom heavier than tellurium, r²SCAN's split-off energies were typically 5% under the measured ones (in Carrier and Wei, arXiv:cond-mat/0403409), while its gaps are usually too narrow, and its spin splittings have had only one test against measurement (Sakano et al., arXiv:1205.3005)."}, "notes": ["The bands, and so the gap, were made self-consistent with spin–orbit coupling, with no atom moved.", "The crystal has an inversion, which with time reversal keeps every level twofold, so no band's spins are split.", "Coordinates of k are in the reciprocal axes of the conventional cell.", "The remaining notes are on the crystal's structure and ground state.", "r²SCAN puts Cu's and Ag's filled d levels too high, so such a compound's gap is typically 0.6 to 1.1 eV too narrow, and can close."], "values": {"r²SCAN_gap_without_the_coupling_eV": 0.88, "r²SCAN_gap_with_the_coupling_eV": 0.89, "valence_top_at": "near k = (0, 0, 0.21)", "conduction_bottom_at": "zone-boundary point k = (0, 0, 1)", "valence_spin_splitting_meV": 0, "valence_spin_splitting_coefficient_α_eV_Å": 0, "conduction_spin_splitting_meV": 0, "conduction_spin_splitting_coefficient_α_eV_Å": 0}, "structure": {"cell": {"a": 7.308, "b": 7.472, "c": 10.41}, "sites": [["Ag", "4e", 0, 0.25, 0.6405], ["Rh", "4c", 0.25, 0.25, 0.25], ["Sn", "4a", 0, 0, 0], ["S", "8h", 0, 0.041, 0.2434], ["S", "8i", 0.242, 0.25, 0.0204]], "relaxed_in": "r²SCAN", "starting_structure": "a guess, made by putting other elements into another crystal's structure, and relaxing or resizing it with learned potentials"}, "ground_state": {"method": "r²SCAN", "program": "dft", "energy_above_hull_meV_per_atom": 0, "magnetic_order": "none"}, "notes_on_the_results": {"notes": ["Without the coupling, neither edge is a threefold level that lies clear of the other bands, so no split-off energy is given."]}, "run_times": {"this_property": ["r²SCAN+SOC single point with band energies (14 atoms, 45 k-points, with a search for the band edges over many further k-points): 19 s on 16 vCPUs (AMD EPYC)."]}}